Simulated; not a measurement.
{"formula": "Ti5VNi4", "space_group": "Pmma", "property": "magnetic ground state among collinear orders", "method": {"name": "r²SCAN", "program": "dft", "known_error": "On metals of V to Ni other than oxides and halides in our tests, it told rightly whether a magnet has a net moment or is an antiferromagnet in 82 of 96, made strong magnets' net moments 14% too large on average, and gave moments to 13 of 22 that have no magnetic order. Its competing phases and elements may have used any of our builds. Put on one zero, their energies agreed within 0.13 meV per atom in nine of ten, but about one magnetic run in fifty ended in another state."}, "notes": ["The moments are spins alone, and a site's is that within a sphere whose radius is about 0.4 of its atom's shortest bond.", "A label such as Ti1 counts that element's sites, in the structure's order.", "The polarisation is averaged over about 0.1 eV.", "Moments that are too large can reverse the polarisation's sign, as they do in iron.", "In our tests r²SCAN made most magnetic metals' net moments too large, a few by over half. A weak moment can be several times too large, and even a large one may not be real."], "caution": "Some of these results are doubtful; see the notes after them.", "values": {"magnetic_order": "ferrimagnetic", "kind_of_order_is_decided_in_this_method": false, "net_moment_μB_per_formula_unit": 0.9, "magnetisation_T": 0.076, "site_moments_μB": {"Ti1": 0.24, "Ti2": [0.17, 0.13], "Ti3": [0.1, -0.03], "V": [1.92, -1.92], "Ni1": [0.05, 0.02], "Ni2": [0.05, 0.0]}, "spin_polarisation_at_fermi_level_percent": 9, "list_of_orders_from_another_structure_or_filling": [{"order": "the ground state's order (spins opposed in none of the Ti1–Ti1 pairs at 3.01 Å, all of the V–V pairs at 3.01 Å and half of the Ti1–V pairs at 7.90 Å)", "energy_meV_per_magnetic_atom": -17.1}, {"order": "spins opposed in half of the Ti1–Ti1 pairs at 3.01 Å, half of the V–V pairs at 3.01 Å and 1/4 of the Ti1–V pairs at 7.90 Å (0.5 μB on Ti and 1.3 μB on V)", "energy_meV_per_magnetic_atom": -8.1}, {"order": "parallel spins (0.6 μB on Ti and 1.2 μB on V)", "energy_meV_per_magnetic_atom": 0}]}, "structure": {"cell": {"a": 4.251, "b": 14.083, "c": 4.604}, "sites": [["Ti", "2e", 0.25, 0, 0.2144], ["Ti", "4k", 0.25, 0.191, 0.2184], ["Ti", "4k", 0.25, 0.3867, 0.2272], ["V", "2f", 0.25, 0.5, 0.7233], ["Ni", "4k", 0.25, 0.0962, 0.6803], ["Ni", "4k", 0.25, 0.2894, 0.6807]], "relaxed_in": "r²SCAN", "starting_structure": "a calculated one from the Alexandria database"}, "ground_state": {"method": "r²SCAN", "program": "dft", "energy_above_hull_meV_per_atom": 28}, "notes_on_the_results": {"notes": ["By their coarse meshes of k-points, the list's energies can be several meV off.", "The runs in the list of orders had another structure, spin state or filling of the orbitals than the ground state, so their energies don't measure the coupling of its spins.", "The crystal's relaxation began in space group P4/mmm with 10 atoms in the primitive cell, and didn't keep that symmetry.", "The magnetic order is undecided, since the orders that were compared may have ended in different structures or states. The values are for the one that ends lowest. Spins are opposed in all of the V–V pairs at 2.96 Å and in all at 3.32 Å.", "This is the lowest state found from 20 collinear starts. The list's distances and energies, per V, are from rougher runs with fewer k-points, on the structure to which parallel spins first relaxed. With the two compared states relaxed and with the full k-points, this state lies 105 meV per V below parallel spins. The list leaves out further states, from +8.2 up.", "This order ends lower than in the list, after a relaxation that strains the crystal by up to 7.9% and shifts atoms by up to 0.37 Å.", "Parallel spins end 180 meV per V lower from a later start than from their first one, which may come from another structure, other moments or another filling of the orbitals."]}}